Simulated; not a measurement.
{"subject": "Segregation of Cu to the coincidence interface of Rh(111) with N-terminated wurtzite AlN(000-1)", "series": ["Guests at the coincidence interface of Rh(111) with N-terminated wurtzite AlN(000-1), in which the guest changes", "Cu at the interfaces of Rh (fcc), in which the other material or the faces that meet changes"], "method": "Plane-wave PAW r²SCAN, at a cutoff of 510 eV, with no spin–orbit coupling, zero-point energy or entropy. The periodic cell has 156 sites and one guest for every 0.75 nm² of the interface, 9.3 Å from its images. Its size is fixed, and its second interface, whose atoms are held, is 15.3 Å away across the Rh. The learned potential PET-MAD proposed forms at the interface from 19 starts. r²SCAN relaxed 4 of those forms, mostly the likeliest to be lowest. The perfect crystal, in a cell of 108 sites, was searched likewise. The starts had the guest both on sites and in holes, and an atom that it replaces goes to the perfect crystal. A guest beside a vacancy wasn't tried, and a large one may lie lower there. Nor was it tried on the sites of the AlN or inside that, where it may lie lower. Relaxations ran to 0.015 eV/Å, looser than the program's default, on 6 k-points with a Gaussian smearing of 0.25 eV. Each energy is a single point on 30 k-points, at a smearing of 0.15 eV, with a search for lower electronic states, extrapolated to no smearing. In those the program solves a few k-points and interpolates to the rest, which isn't its default, and the search's trials take a coarser mesh. The other cells' meshes are about as dense. The other methods are such single points on r²SCAN's lowest structures, scaled to their own volume of Rh: PBEsol (480 eV, lengths × 0.9943) and RPBE (480 eV, lengths × 1.0142). Neighbours are an element's atoms up to 1.25 times as far as its nearest. A segregation energy is a form's energy less that of the guest's lowest form in the perfect crystal, so a negative one means that the interface binds it. Whether the guest would dissolve or precipitate isn't tested.", "known_errors": "In our tests on 6 cases at interfaces, twice the area moved the lowest segregation energy by 0.04 eV on average (8% of the mean size, and at most 0.11 eV), and the change in the work of separation by 0.07 eV on average (8% of the mean size, and at most 0.18 eV). Harder searches on other potentials found a form over 0.05 eV lower, in the bulk or at the interface, in none of 20 random cases, and on the faces in 4 of 20. None of those tests had a compound wire or SiO2. ", "lab_check": "Too few measurements could be compared to pass or fail our segregation energies at interfaces. Against the only one, a loosely measured enthalpy at Al's interface with Al₂O₃, r²SCAN bound the guest too weakly, by 57% of the measured size.", "clean_interface": {"method": "r²SCAN", "surface_cells_of_wire_and_partner": [4, 3], "angle_between_their_shortest_lattice_vectors_deg": 30.0, "wire_strain_percent": 0, "partner_principal_strains_percent": [-0.1, -0.1], "wire_thickness_A": 15.3, "partner_thickness_A": 10.3, "wire_atoms_in_a_full_layer": 12, "wire_atoms_added_at_the_interface": 0, "wires_outer_layers": [{"atoms": 12, "spacing_from_the_partners_first_layer_A": 2.05}], "pairs_across_the_interface": {"Rh-Al": {"shortest_A": 2.76, "within_3.16_A": {"pairs_per_nm2": 12.0, "mean_A": 2.76}}, "Rh-N": {"shortest_A": 2.16, "within_2.56_A": {"pairs_per_nm2": 12.0, "mean_A": 2.16}}}, "work_of_separation_J_m2": 3.17, "work_of_parting_one_layer_within_the_wire_J_m2": 4.23, "found_by": "learned potentials' searches over translations and the number of the wire's atoms, with the lowest forms relaxed in r²SCAN. The orientation and termination were chosen, and the interface was kept sharp."}, "in_the_perfect_crystal": [{"form": "in place of Rh", "r²SCAN": {"site_without_the_guest": {"neighbours": "12 Rh at a mean 2.69 Å", "Voronoi_volume_A3": 13.7}, "guest_to_neighbours_A": {"Rh": [2.68, 2.68, 2.68, 2.68, 2.68, 2.68, 2.68, 2.68, 2.68, 2.68, 2.68, 2.68]}, "guest_Voronoi_volume_A3": 13.6, "largest_move_of_the_host_A": 0.01, "guest_Bader_charge_e": 0.24, "guest_Hirshfeld_moment_muB": 0.0}, "PBEsol": {"guest_Hirshfeld_moment_muB": 0.0}, "RPBE": {"guest_Hirshfeld_moment_muB": 0.0}}], "at_the_interface": [{"form": "in place of Rh, 1.1 Å from the plane (the roomiest site)", "such_places_per_nm2": 4.0, "r²SCAN": {"site_without_the_guest": {"neighbours": "9 Rh at a mean 2.66 Å, 3 N at a mean 2.79 Å and 3 Al at a mean 3.21 Å", "Voronoi_volume_A3": 13.8}, "guest_to_neighbours_A": {"Rh": [2.53, 2.53, 2.53, 2.62, 2.62, 2.62, 2.81, 2.81, 2.81], "N": [2.79, 2.79, 2.79], "Al": [3.19, 3.2, 3.2]}, "guest_Voronoi_volume_A3": 13.6, "largest_move_of_the_host_A": 0.05, "guest_Bader_charge_e": 0.32, "guest_Hirshfeld_moment_muB": 0.0, "segregation_energy_eV": -0.51}, "PBEsol": {"guest_Hirshfeld_moment_muB": 0.0}, "RPBE": {"guest_Hirshfeld_moment_muB": 0.0}}, {"form": "in place of Rh, 1.0 Å from the plane (the tightest site)", "such_places_per_nm2": 11.99, "r²SCAN": {"site_without_the_guest": {"neighbours": "1 N at a mean 2.16 Å, 9 Rh at a mean 2.69 Å and 3 Al at a mean 3.21 Å", "Voronoi_volume_A3": 13.4}, "guest_to_neighbours_A": {"N": [2.13], "Rh": [2.52, 2.67, 2.68, 2.69, 2.7, 2.72, 2.72, 2.75, 2.78], "Al": [2.67]}, "guest_Voronoi_volume_A3": 13.2, "largest_move_of_the_host_A": 0.11, "guest_Bader_charge_e": 0.34, "guest_Hirshfeld_moment_muB": 0.0, "segregation_energy_eV": -0.18}}, {"form": "in place of Rh, 3.2 Å from the plane", "such_places_per_nm2": 11.99, "r²SCAN": {"site_without_the_guest": {"neighbours": "12 Rh at a mean 2.68 Å", "Voronoi_volume_A3": 13.6}, "guest_to_neighbours_A": {"Rh": [2.6, 2.64, 2.65, 2.65, 2.66, 2.66, 2.66, 2.68, 2.69, 2.7, 2.71, 2.76]}, "guest_Voronoi_volume_A3": 13.5, "largest_move_of_the_host_A": 0.05, "guest_Bader_charge_e": 0.25, "guest_Hirshfeld_moment_muB": 0.0, "segregation_energy_eV": -0.05}}, {"form": "in place of Rh, 3.2 Å from the plane", "such_places_per_nm2": 4.0, "r²SCAN": {"site_without_the_guest": {"neighbours": "12 Rh at a mean 2.69 Å", "Voronoi_volume_A3": 13.7}, "guest_to_neighbours_A": {"Rh": [2.64, 2.64, 2.64, 2.68, 2.68, 2.68, 2.69, 2.69, 2.69, 2.7, 2.7, 2.7]}, "guest_Voronoi_volume_A3": 13.6, "largest_move_of_the_host_A": 0.02, "guest_Bader_charge_e": 0.25, "guest_Hirshfeld_moment_muB": 0.0, "segregation_energy_eV": -0.04}}], "lowest_form": {"segregation_energy_eV": {"r²SCAN": -0.51, "PBEsol": -0.54, "RPBE": -0.5}, "agreement": "The methods agree on the sign. In r²SCAN, PBEsol and RPBE the interface binds the guest. They span 0.04 eV, or 7% of the largest."}, "cohesion": {"method": "The cell is parted between its two materials by 13 Å of vacuum, with a dipole correction, and relaxed. The change in the work of separation is the guest's energy on the faces less that in its lowest form at the interface (Rice and Wang's measure), so a positive one strengthens it and a negative one embrittles it. This is ideal brittle parting, with no plasticity, and it matters only as far as the guest gathers there. r²SCAN relaxed 4 of the potential's forms on the faces. The two materials stay joined at the cell's second interface.", "lab_check": "This sort missed its lab check, of the sign of a guest's effect on adhesion. With the guest in the lowest form that counted on either face, r²SCAN (in some cases r²SCAN+rVV10) had the right sign in 12 of 13 cases where it lowers a measured adhesion, and in 6 of 11 where it raises one (3 of 11 before we found values on oxides' faces unsound, and stopped counting them). With the guest kept on the wire's face those were 9 of 13 and 9 of 11. Most of the measurements are loose, and a bare face can be far more reactive than a real one.", "doubts": ["Some of these results are doubtful; see the notes after them."], "with_the_guest_on_the_face_of_the_wire": {"form": "in place of Rh, in the outermost plane of the face of Rh", "r²SCAN": {"site_without_the_guest": {"neighbours": "9 Rh at a mean 2.68 Å"}, "guest_to_neighbours_A": {"Rh": [2.68, 2.68, 2.68, 2.68, 2.68, 2.68, 2.68, 2.68, 2.68]}, "largest_move_of_the_host_A": 0.02, "guest_Bader_charge_e": 0.17, "guest_Hirshfeld_moment_muB": 0.05, "change_in_work_function_eV": -0.03, "segregation_energy_eV": -0.37}, "PBEsol": {"guest_Hirshfeld_moment_muB": 0.0}, "RPBE": {"guest_Hirshfeld_moment_muB": 0.0}, "change_in_work_of_separation_eV_per_guest": {"r²SCAN": 0.15, "PBEsol": 0.13, "RPBE": 0.14}, "at_this_coverage": {"r²SCAN": {"J_m2": 0.03, "percent_of_the_clean_work": 1.0}}, "agreement": "The methods agree on the sign. In r²SCAN, PBEsol and RPBE it raises the work of this parting, which isn't the easiest. They span 0.02 eV, or 13% of the largest."}, "with_the_guest_on_the_face_of_the_other_material": {"form": "added, 1.2 Å beyond the outermost plane of the face of AlN", "r²SCAN": {"guest_to_neighbours_A": {"N": [2.03, 2.03, 2.17], "Al": [2.5, 2.55, 2.55]}, "largest_move_of_the_host_A": 0.22, "guest_Bader_charge_e": 0.78, "guest_Hirshfeld_moment_muB": 0.46, "change_in_work_function_eV": -0.42, "segregation_energy_eV": -0.42}, "PBEsol": {"guest_Hirshfeld_moment_muB": 0.44}, "RPBE": {"guest_Hirshfeld_moment_muB": 0.41}, "change_in_work_of_separation_eV_per_guest": {"r²SCAN": 0.09, "PBEsol": -0.34, "RPBE": -0.06}, "at_this_coverage": {"r²SCAN": {"J_m2": 0.02, "percent_of_the_clean_work": 0.6}}, "agreement": "The methods disagree on the sign. In PBEsol and RPBE it lowers the work of separation of the interface. In r²SCAN it raises the work of separation of the interface. They span 0.43 eV, or 126% of the largest."}, "notes_on_the_results": {"doubts": ["In r²SCAN, PBEsol and RPBE, on the faces, the cell without the guest is magnetic, and the guest can change its moments."]}}, "structure": {"about": "The lowest form at the interface, relaxed in r²SCAN, in Å, from the guest outwards. The interface is normal to z.", "cell": [[8.062, 4.655, 0.0], [-8.062, 4.655, 0.0], [0.0, 0.0, 25.619]], "atoms": "Cu 0.00 0.00 0.00; Rh -1.27 -2.18 0.09; Rh 2.52 -0.01 0.09; Rh -1.25 2.19 0.09; Rh -1.35 0.76 -2.11; Rh 0.03 -1.55 -2.11; Rh 1.33 0.80 -2.12; N -0.90 1.57 2.12; N -0.90 -1.57 2.12; N 1.82 0.00 2.12; Rh -2.81 -0.01 0.09; Rh 1.40 2.44 0.09; Rh 1.41 -2.43 0.09; Al -1.78 0.00 2.65; Al 0.89 -1.54 2.65; Al 0.89 1.54 2.65; Rh -2.67 -1.55 -2.08; Rh 0.00 3.09 -2.08; Rh 2.68 -1.54 -2.08; N -3.56 0.00 2.12; N 1.78 3.08 2.12; N 1.79 -3.08 2.12; Al -1.79 -3.11 2.66; Al -1.79 3.11 2.66; Al 3.59 0.00 2.66; Rh -1.34 -0.77 -4.29; Rh 0.01 1.55 -4.29; Rh 1.35 -0.78 -4.29; Rh -2.65 3.09 -2.09; Rh -1.35 -3.85 -2.09; Rh 4.01 0.75 -2.09; Rh -4.04 0.81 -2.10; Rh 4.10 -2.22 0.10; Rh 4.10 2.22 0.10; N -1.78 0.00 4.57; N 0.90 -1.55 4.57; N 0.90 1.55 4.57; N 4.47 -1.57 2.11; N 4.48 1.57 2.11; Rh -2.69 1.55 -4.28; Rh 0.00 -3.11 -4.28; Rh 2.69 1.56 -4.28; Rh -5.37 0.00 0.00; Rh 5.38 0.00 0.00; Al -4.48 1.55 2.66; Al -4.48 -1.55 2.66; Al -0.89 -1.55 5.15; Al -0.89 1.55 5.15; Al 1.80 0.00 5.15; N -1.79 -3.11 4.57; N -1.79 3.11 4.57; N 3.60 0.00 4.57; Rh -2.68 -3.10 -4.29; Rh -1.34 3.87 -4.29; Rh 4.03 -0.77 -4.29; Rh -4.03 -0.78 -4.29; Rh -5.34 -1.56 -2.10; Al -3.58 0.00 5.15; Al 1.79 -3.10 5.15; Al 1.79 3.10 5.15; Rh 0.00 0.00 -6.48; N -4.48 -1.55 4.56; N -4.48 1.55 4.57; Al 4.48 -1.55 5.15; Al 4.48 1.55 5.15; Rh -2.68 0.00 -6.49; Rh 1.35 -2.32 -6.49; Rh -1.34 -2.33 -6.49; Rh 1.34 2.33 -6.49; Rh -1.34 2.33 -6.49; Rh 2.69 0.00 -6.49; Rh -5.37 1.55 -4.29; Rh -6.74 0.75 -2.10; N -0.89 -1.55 7.05; N -0.89 1.55 7.05; N 1.80 0.00 7.05; N 7.19 0.00 2.11; Al -7.16 0.00 2.66; Al -1.79 0.00 7.64; Al 0.90 -1.55 7.64; Al 0.90 1.55 7.64; N -3.58 0.00 7.05; N 1.80 -3.10 7.05; N 1.80 3.10 7.05; Rh 7.93 0.00 0.10; Rh 0.00 -4.65 -6.47; Rh -4.02 2.33 -6.47; Rh 4.03 2.33 -6.47; Rh -6.72 -0.77 -4.29; Rh -5.37 0.00 -6.49; Rh 5.38 0.00 -6.49; Al -1.79 -3.10 7.64; Al -1.79 3.10 7.64; Al 3.59 0.00 7.64; N -7.16 0.00 4.57; N 4.48 -1.55 7.05; N 4.48 1.55 7.05; Rh -1.34 0.77 -8.68; Rh 0.01 -1.55 -8.68; Rh 1.34 0.78 -8.68; Al 7.17 0.00 5.15; Al -4.47 -1.55 7.64; Al -4.47 1.55 7.64; Rh -2.68 -1.55 -8.69; Rh 0.00 3.11 -8.69; Rh 2.69 -1.55 -8.69; Rh -1.34 -3.87 -8.68; Rh -2.68 3.10 -8.68; Rh -4.03 0.78 -8.68; Rh 4.03 0.77 -8.68; N -1.79 0.00 9.55; N 0.90 -1.56 9.55; N 0.91 1.56 9.55; N 7.17 0.00 7.05; N -1.78 -3.09 9.55; N -1.78 3.10 9.55; N 3.58 0.00 9.55; Rh -5.36 -1.55 -8.68; Al -0.88 -1.53 10.18; Al -0.88 1.54 10.18; Al 1.78 0.00 10.18; Al -7.16 0.00 7.64; N -4.47 -1.56 9.55; N -4.47 1.56 9.55; Al -3.60 0.00 10.18; Al 1.81 -3.12 10.18; Al 1.81 3.12 10.18; Rh -1.33 -0.79 -10.87; Rh 1.35 -0.76 -10.87; Rh -0.02 1.55 -10.87; Rh -6.72 0.77 -8.68; Al 4.49 -1.53 10.18; Al 4.50 1.54 10.18; Rh -2.68 1.55 -10.86; Rh 0.00 -3.10 -10.86; Rh 2.69 1.55 -10.86; Rh -4.02 -0.76 -10.87; Rh 2.67 -3.10 -10.87; Rh 1.36 3.86 -10.87; Rh 4.05 -0.79 -10.87; N -7.17 0.00 9.55; Rh 5.36 1.55 -10.87; Al 7.15 0.00 10.18; Rh 0.01 0.00 12.52; Rh 6.73 -0.76 -10.87; Rh -2.68 0.00 12.57; Rh 1.35 -2.32 12.57; Rh -1.34 -2.33 12.57; Rh 1.35 2.33 12.57; Rh -1.34 2.33 12.57; Rh 2.70 0.00 12.57; Rh -4.03 2.33 12.57; Rh -4.03 -2.32 12.57; Rh -5.37 0.00 12.52; Rh 5.38 0.00 12.52; Rh -8.05 0.00 12.57"}, "run_times": ["relaxations with the learned potential PET-MAD, which propose the guest's sites, 3 runs (108 to 156 atoms): 116 to 191 s each on 16 vCPUs (AMD EPYC, Intel Xeon).", "r²SCAN relaxation, 9 runs (108 to 156 atoms): 135 to 695 s each on 8 vCPUs (AMD EPYC, Intel Xeon).", "r²SCAN single point, with a search for lower electronic states, in the DFT code, 2 runs (108 to 156 atoms): 35 to 165 s each on one H200.", "r²SCAN single point, with a search for lower electronic states, in the DFT code, 6 runs (108 to 156 atoms): 511 to 2,978 s each on 16 vCPUs (AMD EPYC, AMD EPYC 9755, Intel Xeon).", "PBEsol stresses of the perfect crystal, for its lattice, in the DFT code (1 atoms): 6 s on 16 vCPUs (AMD EPYC).", "PBEsol single point, with a search for lower electronic states, in the DFT code, 2 runs (108 to 156 atoms): 254 to 593 s each on 16 vCPUs (AMD EPYC, Intel Xeon 6975P-C).", "PBEsol single point, with a search for lower electronic states, in the DFT code, 3 runs (108 to 157 atoms): 25 to 49 s each on one H100.", "RPBE stresses of the perfect crystal, for its lattice, in the DFT code (1 atoms): 5 s on 16 vCPUs (AMD EPYC).", "RPBE single point, with a search for lower electronic states, in the DFT code, 2 runs (108 to 156 atoms): 332 to 788 s each on 16 vCPUs (AMD EPYC, AMD EPYC 9755).", "RPBE single point, with a search for lower electronic states, in the DFT code, 3 runs (108 to 156 atoms): 24 to 33 s each on one H200.", "PBEsol single point, with a search for lower electronic states, in the DFT code, 2 runs (156 atoms): 25 to 29 s each on one H200.", "r²SCAN relaxation (156 atoms): 34 s on one H200.", "r²SCAN relaxation, 2 runs (156 to 157 atoms): 4,573 to 7,213 s each on 16 vCPUs (Intel Xeon).", "r²SCAN relaxation, in which at least one calculation stopped for want of memory: 1,782 s on 16 vCPUs (Intel Xeon).", "r²SCAN relaxation (156 atoms): 572 s on 32 vCPUs (AMD EPYC).", "r²SCAN relaxation, 2 runs (156 atoms): 45 to 63 s each on one H100.", "r²SCAN single point, with a search for lower electronic states, in the DFT code, 2 runs (156 to 157 atoms): 70 to 93 s each on one H100.", "RPBE single point, with a search for lower electronic states, in the DFT code, 2 runs (156 to 157 atoms): 41 to 67 s each on one H100."]}